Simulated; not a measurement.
{"formula": "Ca5Ge3O11", "space_group": "P-1", "property": "point defect", "of": {"defect": "interstitial Ge"}, "method": {"name": "r²SCAN supercell at one k-point, searched from several starting structures in PBEsol, corrected for its size, and set against HSE06's band edges", "program": "VASP 6.6.1, with our DFT code for the band edges and the permittivity, and pydefect 0.10.1 for the correction", "known_error": "This sort of defect wasn't checked systematically, but donors' levels deeper than 0.1 eV were 0.4 eV from measured ones on average, and anion vacancies' 0.6 eV; formation energies were 0.5 eV off for Schottky and Frenkel pairs, nearly all in halides, and a like calculation of neutral oxygen vacancies was 0.8 eV off."}, "notes": ["Charges from +4 to 0 were calculated, in a supercell of 114 atoms whose images lie 10.9 Å apart. There, at one mean-value k-point, away from Γ, VASP relaxed 19 defect structures with PBEsol, and then, with r²SCAN, the best at each charge that the defect held. A relaxation stops, often at its first step in the second functional, once it is predicted to gain under 4 meV more in the first or 8 meV in the second, and that gain is counted. One that runs out of steps may have up to 50 meV left. The size correction (after Kumagai and Oba) uses a static permittivity of 8.8 to 12.8 by axis.", "The remaining notes are on the crystal's structure and ground state.", "The gap in r²SCAN is typically 20 to 30% too narrow, by our tests."], "caution": "Some of these results are doubtful; see the notes after them.", "values": {"host_band_gap_eV": 5.19, "stable_charges": [4, 2, 0], "further_charges_may_be_stable": true, "transition_levels": [{"charges": "+4/+2", "above_valence_band_eV": 1.71, "below_conduction_band_eV": 3.48}, {"charges": "+2/0", "above_valence_band_eV": 3.14, "below_conduction_band_eV": 2.05}], "formation_energy_with_fermi_level_at_valence_band_top_eV": {"+4": -5.98, "+3": -3.95, "+2": -2.56, "+1": 1.12, "0": 3.72}, "formation_energy_with_fermi_level_in_mid_gap_eV": 2.63, "growth_for_these_energies": {"favours_the_defect": "most", "chemical_potentials_from_elements_at_0_K_eV": {"Ge": 0.0}, "in_equilibrium_with": ["the phases into which the crystal would decompose, in its place", "elemental Ge"]}, "opposite_growth": {"chemical_potentials_from_elements_at_0_K_eV": {"Ge": -3.53}, "in_equilibrium_with": ["the phases into which the crystal would decompose, in its place", "O₂ gas at 1000 K and 1 bar", "solid CaGeO₃ from the Materials Project", "solid Ca₂GeO₄ from the Materials Project"], "adds_to_formation_energy_eV": 3.53}, "capture_of_a_carrier": {"charge_before": 4, "captures": "electron", "zero_phonon_line_eV": 3.16, "relaxation_energy_eV": 1.75, "mean_phonon_energy_meV": 31, "huang_rhys_factor": 56.3, "classical_barrier_to_nonradiative_capture_eV": 0.28, "emission_peak_if_radiative_eV": 1.41, "emission_width_at_300_K_eV": 0.75}}, "structure": {"cell": {"a": 6.96, "b": 6.981, "c": 11.019, "alpha": 85.45, "beta": 84.47, "gamma": 77.53}, "sites": [["Ca", "2i", 0.0032, 0.0325, 0.2431], ["Ca", "2i", 0.0747, 0.4506, 0.7536], ["Ca", "2i", 0.2887, 0.7009, 0.0044], ["Ca", "2i", 0.318, 0.6743, 0.4931], ["Ca", "2i", 0.4596, 0.0947, 0.7681], ["Ge", "2i", 0.1939, 0.1828, 0.4636], ["Ge", "2i", 0.2059, 0.2142, 0.0159], ["Ge", "2i", 0.4542, 0.4263, 0.2675], ["O", "2i", 0.0107, 0.6859, 0.8946], ["O", "2i", 0.0251, 0.7118, 0.6051], ["O", "2i", 0.1319, 0.1533, 0.8766], ["O", "2i", 0.1645, 0.1579, 0.621], ["O", "2i", 0.248, 0.5779, 0.2117], ["O", "2i", 0.2834, 0.9664, 0.3873], ["O", "2i", 0.2924, 0.9941, 0.1025], ["O", "2i", 0.3658, 0.3414, 0.4237], ["O", "2i", 0.3742, 0.3612, 0.9633], ["O", "2i", 0.3991, 0.7788, 0.7956], ["O", "2i", 0.4085, 0.4274, 0.6696]], "relaxed_in": "r²SCAN", "starting_structure": "a measured one from the Crystallography Open Database"}, "ground_state": {"method": "r²SCAN", "program": "our DFT code", "energy_above_hull_meV_per_atom": 10, "magnetic_order": "none"}, "notes_on_the_results": {"notes": ["Aligned by the mean electrostatic potential, HSE06's valence-band top lies 0.76 eV below r²SCAN's, and its conduction-band bottom 0.31 eV above r²SCAN's, whose gap is 4.11 eV with the supercell's settings. Unless it is said below, a deep level stays put while those edges move, so its depth changes by that edge's shift.", "The level (+4/+2) takes more than one electron at once (negative U), and there the charge +3 lies 0.32 eV higher. The level (+2/0) takes more than one electron at once (negative U), and there the charge +1 lies 0.54 eV higher.", "At a charge of +2, it has 3 O at 1.94 to 2.00 Å, and one Ca atom has moved 1.0 Å away from it. At a charge of +4, it has 5 O at 1.80 to 1.93 Å, and 2 O atoms have moved 0.8 to 1.0 Å towards it. At a charge of 0, it has 2 O at 1.80 to 2.08 Å, and one Ge atom has moved 1.2 Å away from it.", "These energies put the crystal 10 meV per atom above its competing phases of other formulas, which is within the functional's error, so it is taken as level with them, which narrows the chemical potentials' range or fixes them.", "At a charge of +4 the defect can capture an electron from the conduction-band bottom, which frees 3.16 eV. The atoms then move, by 7.0 amu^½ Å in mass-weighted distance, and give 1.75 eV to phonons, so the emission peaks at 1.41 eV. Of that relaxation, 0.39 eV is the correction for the cell's size, mostly for the ions' polarisation beyond it. The motion and its forces are only those within the cell. By the forces that set off that motion, the phonons' mean energy is 31 meV, and so the Huang–Rhys factor is 56. That makes the band 0.55 eV wide at half its height in the cold, and 0.75 eV at 300 K. The two states' parabolas cross 0.28 eV up, which is the classical barrier to capture without light. Any error in HSE06's gap passes into these energies. This capture is at the level (+4/+3), 2.03 eV above the valence-band top and 3.16 eV below the conduction-band bottom. That isn't among the levels above, since the state at a charge of +3 misses being stable by 0.32 eV where it comes nearest. In that state, with one unpaired electron and 76% of the atoms' spin on one Ge and two O, it has 4 O at 1.82 to 2.01 Å, and one Ge atom has moved 1.0 Å away from it. Stiff modes rule the phonons' mean energy, so the Huang–Rhys factor is a lower bound. The electron is taken from its band's edge, though by this method it first traps itself in this crystal, by 0.88 eV, which would lower the zero-phonon line by as much. In our tests in GaN, this method's emission peaks were 0.15 to 0.9 eV too low.", "No run was made at a negative charge, since the search stops where PBEsol shows no level of the defect's own for more electrons, so such a state isn't ruled out.", "O₂ is taken as no richer than at 1000 K and 1 bar, and all else is at 0 K. With the Fermi level less than 1.50 eV above the valence-band top its energy is below zero, so it would form until it had pushed the Fermi level back.", "The size correction reaches 2.6 eV, so the energy at a charge of +4 is less sure. Each charge's spin was chosen at a k-point that splits degenerate levels, and in PBEsol unless another came close there, so a higher one may be the true one. Only its likeliest places were calculated, so a lower one may have been missed. Only the nearest neighbours are listed, so longer bonds may be left out. HSE06 often makes so wide a gap too narrow, by a few tenths of an eV or, in the widest, by over 2 eV, so levels may lie further from one edge or both than is given, and one just inside the true gap may be missed. The edges' error also passes into the formation energies of charged states, and of those with a shallow or localised carrier."]}, "run_times": {"this_property": ["Our DFT code, r²SCAN single point (38 atoms, 18 k-points): 9 s on 16 vCPUs (AMD EPYC).", "Our DFT code, HSE06 single point with band energies (38 atoms, 12 k-points, bands at 2 k-points): 4.3 min on 16 vCPUs (AMD EPYC).", "Our DFT code, r²SCAN single point with band energies (38 atoms, 48 k-points, bands at 4 k-points): 20 s on 16 vCPUs (AMD EPYC).", "Our DFT code, r²SCAN DFPT Γ-point phonons, permittivity and Born charges with their ground state (38 atoms, 18 k-points, further k-points of its own for the field's response): 2.5 min on 16 vCPUs (AMD EPYC).", "pydefect, finite-size charge corrections, 20 runs: 2 to 4 s each on 4 vCPUs, summing to 60 s.", "Its runs, timed or not, include those on the perfect crystal, and any on an element, but not those behind its hull of competing phases."]}}